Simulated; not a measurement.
{"formula": "SnN2I2", "space_group": "C2/m", "property": "electric field gradients and quadrupole couplings", "method": {"name": "r²SCAN+rVV10", "program": "dft", "known_error": "In our tests on 74 crystals, 83 quadrupole couplings of various elements lay typically 10% from the measured ones, and within 25% four times in five, though small ones can be far off."}, "notes": ["The gradients are for atoms at rest. Vzz is the tensor's principal value of largest size. A coupling is the size of eQVzz/h, for the isotope's tabulated quadrupole moment Q (Stone, IAEA, INDC(NDS)-0833, 2021).", "Spin–orbit coupling is left out, which can move the gradients at and beside Sn and I. In our tests it moved some heavy elements' by next to nothing, and Bi's in Bi₂Se₃ by over half.", "The remaining notes are on the crystal's structure and ground state.", "The gap in r²SCAN+rVV10 is typically 20 to 30% too narrow, by our tests.", "With spin–orbit coupling a gap in r²SCAN+rVV10 is usually too narrow, so it needn't be nearer the real one than the gap without."], "caution": "The crystal's structure or ground state is in some doubt; see the notes after the results.", "values": {"sites": {"Sn": {"Vzz_1e21_V_per_m2": 0.51, "asymmetry": 0.11}, "N": {"Vzz_1e21_V_per_m2": -11.5, "asymmetry": 0.0, "isotope": "14N", "quadrupole_coupling_size_MHz": 5.68, "highest_NQR_line_MHz": 4.27}, "I": {"Vzz_1e21_V_per_m2": 2.55, "asymmetry": 0.1, "Vzz_axis": "at 50° to its shortest bond (to Sn)", "isotope": "127I", "quadrupole_coupling_size_MHz": 42.4, "highest_NQR_line_MHz": 12.7}}}, "structure": {"cell": {"a": 7.693, "b": 4.467, "c": 9.96, "beta": 90.77}, "sites": [["Sn", "2a", 0, 0, 0], ["N", "4i", 0.07, 0, 0.5106], ["I", "4i", 0.3373, 0, 0.1881]], "relaxed_in": "r²SCAN+rVV10", "starting_structure": "a calculated one from the Alexandria database"}, "ground_state": {"method": "r²SCAN+rVV10", "program": "dft", "energy_above_hull_meV_per_atom": 16, "magnetic_order": "none"}, "notes_on_the_results": {"notes": ["By Löwdin's projections, I's p orbital along the axis of Vzz holds 1.74 electrons, and the two across it 1.74 each on average. These counts move charge from anions to cations, so they compare only between sites with like neighbours, and to about 0.03 electron. In our tests an imbalance of under 0.2 electron followed the gradient poorly.", "The remaining notes are on the crystal's structure and ground state.", "The crystal's relaxation moved far from the starting structure."]}, "run_times": {"this_property": ["r²SCAN+rVV10 single point with electric field gradients (5 atoms, 243 k-points): 25 s on 4 vCPUs (Intel Xeon).", "r²SCAN+rVV10 single point (5 atoms, 243 k-points): 37 s on 4 vCPUs (Intel Xeon).", "Together these used 4.1 vCPU-minutes."]}}